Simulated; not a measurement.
{"formula": "Hf2NiSb", "space_group": "P2_1/m", "property": "plasma frequency and Fermi velocity", "method": {"name": "r²SCAN", "program": "The DFT code and BoltzTraP2 26.3.1", "known_error": "In our tests on 28 metals, its plasma frequencies missed the measured ones by 13% in the median and were mostly too high, most of all in the magnets Fe and FeSn, at 1.7 and 2.6 times the measured."}, "notes": ["BoltzTraP2 interpolated the bands from 375 irreducible k-points. The sums over the Fermi surface are at 300 K, without spin–orbit coupling. The plasma frequency is Drude's, unscreened. All electrons are taken to have one mean free path λ, which isn't calculated. Correlations that make electrons heavier are left out.", "These are the figures of the magnetic order that is given, and can change much with that order."], "caution": "The crystal's structure or ground state is in some doubt; see the notes after the results.", "structure": {"cell": {"a": 5.558, "b": 3.767, "c": 7.728, "beta": 108.13}, "sites": [["Hf", "2e", 0.1767, 0.25, 0.4084], ["Hf", "2e", 0.7555, 0.25, 0.9433], ["Ni", "2e", 0.1231, 0.25, 0.7955], ["Sb", "2e", 0.6184, 0.25, 0.2893]], "relaxed_in": "r²SCAN", "starting_structure": "a calculated one from the Alexandria database"}, "values": {"plasma_frequency_eV": 3.02, "rms_fermi_velocity_1e5_m_per_s": 3.14, "resistivity_times_mean_free_path_1e-16_ohm_m2": 18.4, "lowest_plasma_frequency_eV": 2.23, "highest_plasma_frequency_eV": 4.02, "resistivity_times_mean_free_path_along_best_axis_1e-16_ohm_m2": 10.7, "resistivity_times_mean_free_path_along_worst_axis_1e-16_ohm_m2": 32.3, "spin_polarisation_of_current_percent": 0}, "ground_state": {"method": "r²SCAN", "program": "dft", "energy_above_hull_meV_per_atom": 32, "magnetic_order": "ferromagnetic", "kind_of_order_is_decided_in_this_method": false}, "notes_on_the_results": {"notes": ["The plasma frequency is 4.02 eV along b, 2.48 at 3° from a and 2.23 at 3° from the normal to the ab plane, with a root mean square of 3.02.", "The resistivity times λ is 10.7 × 10⁻¹⁶ Ω m² along b, 25.7 at 6° from a and 32.3 at 6° from the normal to the ab plane, with a harmonic mean of 18.4.", "The mean plasma frequency is 2.14 eV for the majority spin and 2.13 eV for the minority spin, which add in squares. In these sums the two spins have 0.40 and 0.28 states per eV and atom, with root-mean-square velocities of 2.90 and 3.47 × 10⁵ m/s. With one relaxation time, the current's spin polarisation is 0%.", "The remaining notes are on the crystal's structure and ground state.", "The magnetic order is undecided, since the lowest states are too close to rank with confidence. DFT often gives a metal weak moments that the real one lacks, so this one's may not be real."]}, "run_times": {"this_property": ["r²SCAN single point with band energies, 3 runs (8 atoms, 616 k-points, spin-polarised): from 31 s (bands at 144 k-points) to 50 s (bands at 320 k-points) on 16 vCPUs (AMD EPYC), summing to 2.0 min.", "BoltzTraP2, band interpolation and Boltzmann transport, 2 runs (8 atoms, 14 bands): 6 s (144 irreducible k-points) and 8 s (375 irreducible k-points) on 4 vCPUs (AMD EPYC).", "Together these used 33 vCPU-minutes."]}}